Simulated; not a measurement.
{"formula": "ScCu2Sn2", "space_group": "I4/mmm", "property": "Bader charges", "method": {"name": "r²SCAN, with Bader's analysis of the density", "program": "our DFT code", "known_error": "In our tests on over 100 crystals, our DFT code's and VASP's mean charges of an element differed by 0.01 e in the median, and by about 0.3 e at most, in perchlorates, where our DFT code's match a calculation with all the electrons."}, "notes": ["A Bader charge is not an oxidation state: in a salt it's usually smaller, and in an alloy it also counts how the atoms share the space.", "Our own script averages the atoms' charges, and gives any maximum of the density on a bond between two like atoms of a non-metal or metalloid to those atoms.", "Electrons between the atoms, as in an electride, count as an atom's unless the density has a maximum there.", "The values leave out spin–orbit coupling.", "The remaining notes are on the crystal's structure and ground state.", "r²SCAN puts grey tin, the reference for Sn, about 0.1 eV per atom too far below white tin, the metal (against the real difference in Mehl et al., arXiv:2010.07168). So a metal's formation energy can be about 0.1 eV too high for each Sn atom, as our fit to measured intermetallics also finds, with a wide scatter. That changes its energy above the hull only where elemental Sn is a competing phase."], "structure": {"cell": {"a": 4.086, "c": 11.596}, "sites": [["Sc", "2a", 0, 0, 0], ["Cu", "4d", 0, 0.5, 0.25], ["Sn", "4e", 0, 0, 0.3825]], "relaxed_in": "r²SCAN", "starting_structure": "a guess, made by putting other elements into a known structure and scaling its cell"}, "values": {"mean_charges_e": {"Sc": 1.51, "Cu": -0.18, "Sn": -0.58}, "mean_basin_volumes_Å3": {"Sc": 13.7, "Cu": 15.5, "Sn": 26.0}}, "ground_state": {"method": "r²SCAN", "program": "our DFT code", "energy_above_hull_meV_per_atom": 201, "magnetic_order": "none"}, "run_times": {"this_property": ["Our DFT code, r²SCAN single point with Bader charges (5 atoms, 864 k-points): 17 s on 4 vCPUs (AMD EPYC)."]}}